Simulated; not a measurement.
{"formula": "Ag6PdF8", "space_group": "P-31m", "property": "relaxed structure and formation energy", "method": {"name": "r²SCAN", "program": "dft", "known_error": "On oxides and halides in our tests, it missed measured formation enthalpies by 0.07 eV per atom and volumes by 1% on average. Its competing phases and elements may have used any of our builds. Put on one zero, their energies agreed within 0.13 meV per atom in nine of ten, but about one magnetic run in fifty ended in another state."}, "notes": ["The hull is built from a list of measured and predicted phases of these elements, in the same method. Most of those were relaxed by a learned potential and then loosely by DFT, which in a few left the potential's cell as it was.", "In our tests the cohesive energies of 22 transition metals missed by 0.4 eV per atom on average, and a compound carries its elements' errors in proportion.", "A label such as F1 counts that element's sites, in the structure's order.", "The formation energy is relative to fcc Ag, fcc Pd (ferromagnetic in r²SCAN, unlike the real metal; the moments lower that metal by about 10 meV per Pd atom) and F₂ molecules.", "Our list of phases has no other structure of this formula, so none was compared.", "Its gap is called direct or indirect in the zone of the magnetic cell, which is twice as large as the crystal's primitive cell and folds its bands.", "r²SCAN can choose the wrong magnetic order, or give one to a crystal that really has none."], "caution": "Some of these results are doubtful; see the notes after them.", "structure": {"cell": {"a": 7.155, "c": 4.918}, "sites": [["Ag", "6k", 0.3949, 0, 0.2622], ["Pd", "1a", 0, 0, 0], ["F", "2d", "1/3", "2/3", 0.5], ["F", "6k", 0.2629, 0, 0.7752]], "relaxed_in": "r²SCAN", "before_relaxation": {"source": "a calculated one from the Alexandria database", "space_group": "P-3", "cell": {"a": 7.303, "c": 5.201}, "sites": [["Ag", "6g", 0.0054, 0.399, 0.2662], ["Pd", "1a", 0, 0, 0], ["F", "2d", "1/3", "2/3", 0.4109], ["F", "6g", 0.0411, 0.2831, 0.7875]]}}, "values": {"formation_energy_eV_per_atom": -1.167, "energy_above_hull_meV_per_atom": 52, "cohesive_energy_eV_per_atom": 3.06, "band_gap_eV": 0.68, "gap_is_direct": false, "least_direct_gap_eV": 0.73, "density_g_per_cm3": 6.9, "volume_Å3_per_atom": 14.54, "magnetic_order": "antiferromagnetic", "kind_of_order_is_decided_in_this_method": true, "net_moment_μB_per_formula_unit": 0.0, "dimensions_of_bonding": 3, "is_polar": false, "nearest_neighbours_Å": {"Pd–F": 2.18, "Ag–F": 2.46}, "neighbours": {"Ag": "7 F at 2.46 to 2.69 Å and 2 Ag at 2.78 and 2.99 Å", "Pd": "6 F at 2.18 Å [PdF₆ octahedron, angles 83 to 97°]", "F1": "6 Ag at 2.49 Å", "F2": "1 Pd at 2.18 Å and 5 Ag at 2.46 to 2.69 Å"}, "shortest_distances_of_other_pairs_Å": {"Ag–Pd": 3.11}, "lowest_mixture_of_other_formulas": [{"formula": "AgF", "space_group": "P6_3/mmc", "share_of_atoms": 0.533, "formation_energy_eV_per_atom": -1.159, "structure_is_from": "our own calculations"}, {"formula": "Ag2PdF4", "space_group": "P2_1/c", "share_of_atoms": 0.467, "formation_energy_eV_per_atom": -1.288, "structure_is_by_analogy": true}], "energy_above_that_mixture_meV_per_atom": 52}, "notes_on_the_results": {"notes": ["DFT reaches this structure both by itself and after a learned potential has taken the relaxation's first steps. No distortion of lower symmetry was looked for, except any that an order of spins or orbitals brings, so the crystal may be unstable against one.", "The crystal's relaxation began in space group P-3 with 15 atoms in the primitive cell, and ended within 0.03 Å of the higher symmetry of space group P-31m.", "Through its 7 F, Ag shares faces with 3 Ag and 1 Pd, edges with 7 Ag, and corners with 6 Ag and 2 Pd. Through its 6 F, Pd shares faces with 6 Ag, and corners with 12 Ag.", "The AgF in the mixture lies 20 meV per atom below a measured form, which is in space group Fm-3m (COD 9008598).", "Without a U, the gap in r²SCAN of a compound with moments on an open d shell can be several times too narrow."]}, "run_times": {"relaxation_and_ground_state": ["The learned potential PET-MAD, first guess at the structure, which DFT may not use (15 atoms): 16 s on 4 vCPUs (AMD EPYC).", "r²SCAN single point, 6 runs: from 9 s (15 atoms, 48 k-points, light settings) to 26 s (30 atoms, 24 k-points, spin-polarised, light settings) on 4 vCPUs (AMD EPYC), summing to 99 s.", "r²SCAN single point, 4 runs (spin-polarised): from 13 s (15 atoms, 288 k-points) to 17 s (30 atoms, 24 k-points, light settings) on 16 vCPUs (AMD EPYC), summing to 62 s.", "r²SCAN relaxation, 5 runs (spin-polarised): from 13 s (15 atoms, 162 k-points, 2 steps) to 31 s (30 atoms, 48 k-points, 8 steps) on 16 vCPUs (AMD EPYC), summing to 99 s.", "r²SCAN single point with band energies, 2 runs (30 atoms, 81 k-points, spin-polarised): 26 s (bands at 15 k-points) and 38 s (bands at 53 k-points) on 16 vCPUs (AMD EPYC).", "Together these used 68 vCPU-minutes."]}}